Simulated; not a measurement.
{"material": "Fm-3m Ni(100) on Fm-3m TaC(100)", "family": "joints between two conductors", "design": {"substrate": "TaC", "film": "Ni", "fit": 1}, "method": "One abrupt interface between two stoichiometric slabs in vacuum, at 0 K, with the film strained to the substrate. Indices are on the axes of each space group's standard setting. Each crystal was relaxed beforehand in r²SCAN+rVV10 in VASP. The learned potential PET-MAD ranked its faces and endings, and with D3 chose the arrangement, and but for magnetic metals and some other magnets set the film's thinning and inner displacements and each slab's far face, which DFT holds as they are. r²SCAN+rVV10 in our DFT code (PAW, 480 eV, dipole correction) relaxed up to 6 Å on each side of the interface, and the same atoms of each slab alone, for up to three pairs of endings. The values are those of the pair with the highest work of separation less the cost of its two cuts, which is the potential's less what the bare slabs gain in DFT.", "check_against_measurements": {"summary": "The works were compared with published values for 30 pairs. The 6 pairs of solid elements, whose values rest on estimated surface energies, were 0.27 J/m² off (root mean square), but the 24 of a metal on a carbide, nitride or boride, mostly measured as liquid drops and then raised by 28% (the median by which the solid metals' calculated surface energies exceed their liquids' measured surface tensions), were 1.3 J/m² too high on average, and their differences hardly beat predicting none (1.15 against 1.26 J/m²). The work functions of 41 faces, nearly all of elements, were 0.31 eV off, and 0.11 eV too low on average. Works between other compounds, and the distance, are unchecked. About a fifth of the library was added after this comparison: most of its magnets, ordered alloys and semimetals, every crystal of over 24 atoms, and those with Pr, Nd or a noble gas.", "properties": {"work of separation": {"bar": "missed, with an error in a change of 1.18 J/m², against a bar of 0.45 and 1.44 for predicting no change", "least_change_taken_as_resolved": "1.45 J/m²"}, "contact potential": {"bar": "missed, with an error in a change of 0.41 eV, against a bar of 0.30 and 0.82 for predicting no change", "least_change_taken_as_resolved": "0.45 eV"}}}, "warnings": ["Nothing tests how far the two crystals would react in time, or whether this interface could be grown. Other faces, endings or oxygen contents can give very different values."], "substrate": {"formula": "TaC", "space_group": "Fm-3m", "lattice_lengths_A": [4.455, 4.455, 4.455], "face": "(100)", "cells_in_the_ending": 1, "outer_planes_before_relaxing": "TaC, TaC at 2.2 Å", "on_the_relaxed_bare_face": "each element's outermost atom lies at a depth of 0.0 Å for C and 0.2 Å for Ta", "bare_work_function_eV": 3.59}, "film": {"formula": "Ni", "space_group": "Fm-3m", "lattice_lengths_A": [3.469, 3.469, 3.469], "face": "(100)", "cells_in_the_ending": 1, "outer_planes_before_relaxing": "Ni, Ni at 1.7 Å", "note": "The lattice lengths are the unstrained crystal's, and the bare levels the strained film's.", "bare_work_function_eV": 5.01}, "fit": "8 cells of Ni(100) on 5 of TaC(100), with [010] along [01-3], in 49.6 Å² and 116 atoms; the film is strained by +1.5% and +1.5% in the plane and −1.7% along its normal", "values": {"work_of_separation_J_per_m2": 3.49, "shortest_distance_across_A": 1.93, "contact_potential_eV": 1.42}, "standard_errors": {}, "definitions": {"work_of_separation_J_per_m2": "The energy to part the interface into two relaxed slabs, with the film still strained.", "shortest_distance_across_A": "The shortest distance between an atom of the substrate and one of the film.", "contact_potential_eV": "The film's work function less the substrate's, on the bare faces that join."}, "search": ["the learned potential PET-MAD, with D3's dispersion, relaxed 32 placings, and has a work of separation of 3.63 J/m² for this one", "TaC ends, before relaxing and in one cell of its face, in TaC, TaC at 2.2 Å", "in the search, ferromagnetic Ni kept its bulk's structure throughout"], "other_endings": [], "bonding": "shortest distance across 1.93 Å (Ni–C, the film's atom first); contacts within 1.17 times their covalent radii and 0.7 Å of both atoms' shortest: Ni–C 12.1 per nm² at 1.93–2.17 Å, Ni–Ta 20.2 per nm² at 2.48–2.81 Å", "structure": {"cell_A": [[3.15, 6.301, 0.0], [-6.301, 3.15, 0.0], [0.0, 0.0, 38.4]], "symbols": "Ta C Ta C Ta C Ta C Ta C Ta C Ta C Ta C Ta C Ta C Ta C Ta C Ta C Ta C Ta C Ta C Ta C Ta C Ta C Ta C Ta C Ta C Ta C Ta C Ta C Ta C Ta C Ta C Ta C Ta C Ni Ni Ni Ni Ni Ni Ni Ni Ni Ni Ni Ni Ni Ni Ni Ni Ni Ni Ni Ni Ni Ni Ni Ni Ni Ni Ni Ni Ni Ni Ni Ni Ni Ni Ni Ni Ni Ni Ni Ni Ni Ni Ni Ni Ni Ni Ni Ni Ni Ni Ni Ni Ni Ni Ni Ni", "substrate_atoms": 60, "positions_from_the_learned_potential_A": [[-1.57, 4.73, 7.69], [-3.15, 6.3, 7.46], [-3.15, 3.15, 9.82], [-1.57, 4.73, 9.74], [-1.58, 4.73, 11.99], [-0.0, 3.15, 11.99], [-3.15, 3.15, 14.19], [-1.57, 4.73, 14.22], [-1.57, 4.71, 16.43], [-3.15, 3.14, 16.41], [-3.11, 3.08, 18.54], [-1.57, 4.69, 18.72], [-1.57, 7.88, 7.69], [-6.3, 3.15, 7.46], [-3.15, 6.3, 9.82], [-1.57, 7.88, 9.74], [-1.58, 7.88, 11.99], [-0.0, 6.3, 11.99], [-3.15, 6.3, 14.2], [-1.58, 7.88, 14.23], [-1.58, 7.87, 16.45], [-3.15, 6.3, 16.42], [-3.15, 6.3, 18.55], [-1.62, 7.86, 18.82], [-4.72, 4.73, 7.69], [0.0, 3.15, 7.46], [-6.3, 3.15, 9.82], [-4.72, 4.73, 9.74], [-4.73, 4.73, 11.99], [-3.15, 3.15, 11.99], [-6.3, 3.15, 14.2], [-4.73, 4.73, 14.23], [-4.71, 4.73, 16.44], [-6.3, 3.15, 16.41], [-0.02, 0.06, 18.53], [-4.67, 4.74, 18.82], [1.58, 4.73, 7.69], [0.0, 6.3, 7.46], [0.0, 3.15, 9.82], [1.58, 4.73, 9.74], [1.58, 4.73, 11.99], [-3.15, 6.3, 11.99], [-0.0, 3.15, 14.21], [1.57, 4.73, 14.22], [1.57, 4.73, 16.43], [0.01, 3.15, 16.46], [0.06, 3.18, 18.62], [1.57, 4.76, 18.73], [-1.57, 1.58, 7.69], [-3.15, 3.15, 7.46], [0.0, 6.3, 9.82], [-1.57, 1.58, 9.74], [-1.58, 1.58, 11.99], [3.15, 6.3, 11.99], [0.0, 6.3, 14.21], [-1.58, 1.58, 14.22], [-1.57, 1.57, 16.42], [-0.0, 6.3, 16.45], [-0.05, 6.26, 18.61], [-1.57, 1.57, 18.85], [-4.35, 5.89, 30.94], [-2.78, 5.11, 29.23], [-4.35, 5.89, 27.53], [-2.78, 5.11, 25.82], [-4.35, 5.89, 24.12], [-2.78, 5.11, 22.41], [-4.35, 5.89, 20.71], [-2.78, 9.04, 30.94], [-1.2, 8.26, 29.23], [-2.78, 9.04, 27.53], [-1.2, 8.26, 25.82], [-2.78, 9.04, 24.12], [-1.2, 8.26, 22.41], [-2.78, 9.04, 20.71], [-3.57, 3.53, 30.94], [-1.99, 2.74, 29.23], [-3.57, 3.53, 27.53], [-1.99, 2.74, 25.82], [-3.57, 3.53, 24.12], [-1.99, 2.74, 22.41], [-3.57, 3.53, 20.71], [-1.2, 4.32, 30.94], [0.37, 3.53, 29.23], [-1.2, 4.32, 27.53], [0.37, 3.53, 25.82], [-1.2, 4.32, 24.12], [0.37, 3.53, 22.41], [-1.2, 4.32, 20.71], [-1.99, 6.68, 30.94], [-0.42, 5.89, 29.23], [-1.99, 6.68, 27.53], [-0.42, 5.89, 25.82], [-1.99, 6.68, 24.12], [-0.42, 5.89, 22.41], [-1.99, 6.68, 20.71], [0.37, 7.47, 30.94], [1.95, 6.68, 29.23], [0.37, 7.47, 27.53], [1.95, 6.68, 25.82], [0.37, 7.47, 24.12], [1.95, 6.68, 22.41], [0.37, 7.47, 20.71], [-0.42, 1.96, 30.94], [-5.14, 4.32, 29.23], [-0.42, 1.96, 27.53], [-5.14, 4.32, 25.82], [-0.42, 1.96, 24.12], [-5.14, 4.32, 22.41], [-0.42, 1.96, 20.71], [1.16, 5.11, 30.94], [-3.57, 7.47, 29.23], [1.16, 5.11, 27.53], [-3.57, 7.47, 25.82], [1.16, 5.11, 24.12], [-3.57, 7.47, 22.41], [1.16, 5.11, 20.71]], "relaxed_positions_A": [[-1.57, 4.73, 7.69], [-3.15, 6.3, 7.46], [-3.15, 3.15, 9.82], [-1.57, 4.73, 9.74], [-1.58, 4.73, 11.99], [0.0, 3.15, 11.99], [-3.15, 3.15, 14.22], [-1.57, 4.72, 14.2], [-1.59, 4.71, 16.41], [-3.15, 3.15, 16.46], [-3.14, 3.14, 18.62], [-1.57, 4.7, 18.64], [-1.57, 7.88, 7.69], [-6.3, 3.15, 7.46], [-3.15, 6.3, 9.82], [-1.57, 7.88, 9.74], [-1.58, 7.88, 11.99], [0.0, 6.3, 11.99], [-3.15, 6.3, 14.22], [-1.58, 7.87, 14.22], [-1.57, 7.89, 16.43], [-3.15, 6.3, 16.42], [-3.15, 6.3, 18.53], [-1.61, 7.85, 18.76], [-4.72, 4.73, 7.69], [0.0, 3.15, 7.46], [-6.3, 3.15, 9.82], [-4.72, 4.73, 9.74], [-4.73, 4.73, 11.99], [-3.15, 3.15, 11.99], [-6.3, 3.15, 14.22], [-4.73, 4.73, 14.22], [-4.73, 4.71, 16.43], [-6.3, 3.16, 16.46], [-0.01, 0.01, 18.62], [-4.69, 4.75, 18.76], [1.58, 4.73, 7.69], [0.0, 6.3, 7.46], [0.0, 3.15, 9.82], [1.58, 4.73, 9.74], [1.58, 4.73, 11.99], [-3.15, 6.3, 11.99], [-0.0, 3.15, 14.22], [1.57, 4.73, 14.2], [1.59, 4.74, 16.41], [0.0, 3.15, 16.44], [0.04, 3.18, 18.58], [1.57, 4.75, 18.64], [-1.57, 1.58, 7.69], [-3.15, 3.15, 7.46], [0.0, 6.3, 9.82], [-1.57, 1.58, 9.74], [-1.58, 1.58, 11.99], [3.15, 6.3, 11.99], [0.0, 6.3, 14.22], [-1.58, 1.58, 14.22], [-1.58, 1.57, 16.45], [-0.0, 6.3, 16.44], [-0.05, 6.27, 18.58], [-1.58, 1.58, 18.85], [-4.34, 5.91, 30.96], [-2.77, 5.12, 29.25], [-4.34, 5.91, 27.55], [-2.77, 5.12, 25.84], [-4.35, 5.92, 24.14], [-2.73, 5.19, 22.42], [-4.44, 5.72, 20.62], [-2.77, 9.06, 30.96], [-1.19, 8.27, 29.25], [-2.77, 9.06, 27.55], [-1.19, 8.27, 25.84], [-2.78, 9.03, 24.13], [-1.13, 8.21, 22.54], [-2.72, 9.06, 21.03], [-3.56, 3.54, 30.96], [-1.98, 2.76, 29.25], [-3.56, 3.54, 27.55], [-1.98, 2.76, 25.84], [-3.55, 3.57, 24.13], [-1.93, 2.79, 22.45], [-3.61, 3.54, 21.02], [-1.19, 4.33, 30.96], [0.38, 3.54, 29.25], [-1.19, 4.33, 27.55], [0.38, 3.54, 25.84], [-1.18, 4.35, 24.13], [0.36, 3.56, 22.36], [-1.31, 4.42, 20.54], [-1.98, 6.69, 30.96], [-0.41, 5.91, 29.25], [-1.98, 6.69, 27.55], [-0.41, 5.91, 25.84], [-1.97, 6.68, 24.14], [-0.38, 5.89, 22.36], [-1.88, 6.88, 20.62], [0.38, 7.48, 30.96], [1.96, 6.69, 29.25], [0.38, 7.48, 27.55], [1.96, 6.69, 25.84], [0.41, 7.46, 24.15], [1.91, 6.66, 22.45], [0.43, 7.6, 20.67], [-0.41, 1.97, 30.96], [-5.13, 4.33, 29.25], [-0.41, 1.97, 27.55], [-5.13, 4.33, 25.84], [-0.43, 1.99, 24.15], [-5.19, 4.4, 22.53], [-0.46, 1.85, 20.67], [1.17, 5.12, 30.96], [-3.56, 7.48, 29.25], [1.17, 5.12, 27.55], [-3.56, 7.48, 25.84], [1.16, 5.1, 24.13], [-3.59, 7.41, 22.42], [1.29, 5.03, 20.54]], "largest_force_eV_per_A": 0.039}, "run_times": ["structure search with the learned potential PET-MAD and D3 (116 atoms): 162 s on 16 vCPUs (AMD EPYC).", "r²SCAN+rVV10 relaxation of a slab in our DFT code, 3 runs (56 to 116 atoms): 45 to 1,564 s each on 16 vCPUs (AMD EPYC, Intel Xeon).", "r²SCAN+rVV10 single point of a slab in our DFT code (116 atoms): 669 s on 60 vCPUs (Intel Xeon).", "r²SCAN+rVV10 single point of a slab in our DFT code, 2 runs (56 to 60 atoms): 48 to 441 s each on 16 vCPUs (AMD EPYC, Intel Xeon)."]}